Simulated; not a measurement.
{"formula": "Ni6SbSe2", "space_group": "I4mm", "property": "magnetic moments under pressure", "method": {"name": "r²SCAN, from cells of slightly less and more volume with the shape and atoms relaxed, at 0 K", "program": "dft", "known_error": "In our tests of r²SCAN on three strongly magnetic metals, the net moment's fall with pressure was within 12% of the measured one in two of them, but three times too small in YFe₂, and in 29 crystals whose d ln m/d ln V was 1 or more, another meta-GGA found no magnetic order in half, and typically differed by a factor of two in the rest."}, "notes": ["The values leave out spin–orbit coupling."], "caution": "The crystal's structure or ground state is in some doubt; see the notes after the results.", "values": {"log_moment_slope_with_log_volume": 2.95, "hydrostatic_bulk_modulus_GPa": 132}, "structure": {"cell": {"a": 3.686, "c": 18.436}, "sites": [["Ni", "2a", 0, 0, 0], ["Ni", "2a", 0, 0, 0.3], ["Ni", "4b", 0, 0.5, 0.0992], ["Ni", "4b", 0, 0.5, 0.3991], ["Sb", "2a", 0, 0, 0.498], ["Se", "2a", 0, 0, 0.176], ["Se", "2a", 0, 0, 0.8158]], "relaxed_in": "r²SCAN", "starting_structure": "a calculated one, made by putting other elements into a structure from the Materials Project or the Crystallography Open Database and relaxing it with the learned potential PET-OMat"}, "ground_state": {"method": "r²SCAN", "program": "dft", "energy_above_hull_meV_per_atom": 48, "magnetic_order": "ferromagnetic", "kind_of_order_is_decided_in_this_method": false}, "notes_on_the_results": {"notes": ["With 2% less and more volume (steps of 0.02 in ln V), and the shape and atoms relaxed, in the same magnetic order, the pressure changes by +2.78 and −2.50 GPa, which is a bulk modulus of 132 GPa. Each 1% of volume changes a by 0.36% and c by 0.28%.", "The integral of the spin density's size, which is 0.11 μB per atom, changes by −5.37% when squeezed and by +6.43% when stretched, so d ln m/d ln V is 2.95. The net moment changes by −0.032 and +0.029 μB per formula unit.", "The remaining notes are on the crystal's structure and ground state.", "The magnetic order is undecided, since the lowest states are too close to rank with confidence. DFT often gives a metal weak moments that the real one lacks, so this one's may not be real."]}, "run_times": {"this_property": ["r²SCAN relaxation in a fixed cell, 7 runs (9 atoms, 800 k-points, spin-polarised): from 19 s (1 step) to 78 s (3 steps) on 16 vCPUs, summing to 4.2 min."]}}